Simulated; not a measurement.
{"formula": "Ba2Mg4GaGe3", "space_group": "P-4m2", "property": "plasma frequency and Fermi velocity", "method": {"name": "r²SCAN", "program": "The DFT code and BoltzTraP2 26.3.1", "known_error": "In our tests on 28 metals, its plasma frequencies missed the measured ones by 13% in the median and were mostly too high, most of all in the magnets Fe and FeSn, at 1.7 and 2.6 times the measured."}, "notes": ["BoltzTraP2 interpolated the bands from 3570 irreducible k-points. The sums over the Fermi surface are at 300 K, without spin–orbit coupling. The plasma frequency is Drude's, unscreened. All electrons are taken to have one mean free path λ, which isn't calculated. Correlations that make electrons heavier are left out."], "structure": {"cell": {"a": 4.668, "c": 11.463}, "sites": [["Ba", "2g", 0, 0.5, 0.2504], ["Mg", "1a", 0, 0, 0], ["Mg", "1b", 0.5, 0.5, 0], ["Mg", "2g", 0, 0.5, 0.6303], ["Ga", "1c", 0.5, 0.5, 0.5], ["Ge", "1d", 0, 0, 0.5], ["Ge", "2g", 0, 0.5, 0.8668]], "relaxed_in": "r²SCAN", "starting_structure": "a calculated one from the Alexandria database"}, "values": {"plasma_frequency_eV": 3.37, "rms_fermi_velocity_1e5_m_per_s": 4.99, "resistivity_times_mean_free_path_1e-16_ohm_m2": 25.4, "lowest_plasma_frequency_eV": 1.22, "highest_plasma_frequency_eV": 4.03, "resistivity_times_mean_free_path_along_best_axis_1e-16_ohm_m2": 18.5, "resistivity_times_mean_free_path_along_worst_axis_1e-16_ohm_m2": 100}, "ground_state": {"method": "r²SCAN", "program": "dft", "energy_above_hull_meV_per_atom": 41, "magnetic_order": "none"}, "notes_on_the_results": {"notes": ["The plasma frequency is 4.03 eV in the ab plane and 1.22 along c, with a root mean square of 3.37. On their own k-mesh, these sums have 0.44 states per eV and atom at the Fermi level.", "The resistivity times λ is 18.5 × 10⁻¹⁶ Ω m² in the ab plane and 100 along c, with a harmonic mean of 25.4."]}, "run_times": {"this_property": ["r²SCAN single point with band energies (10 atoms, 196 k-points, bands at 40 k-points): 20 s on 4 vCPUs (AMD EPYC).", "r²SCAN single point with band energies, 11 runs (10 atoms, 196 k-points): from 13 s (bands at 92 k-points) to 76 s (bands at 1,785 k-points) on 16 vCPUs (AMD EPYC), summing to 6.0 min.", "BoltzTraP2, band interpolation and Boltzmann transport, 5 runs (10 atoms): from 3 s (4 bands, 40 irreducible k-points) to 16 s (5 bands, 1,350 irreducible k-points) on 4 vCPUs (AMD EPYC), summing to 32 s.", "BoltzTraP2, band interpolation and Boltzmann transport (10 atoms, 5 bands, 3,570 irreducible k-points): 96 s on 32 vCPUs (AMD EPYC).", "Together these used 2.5 vCPU-hours."]}}